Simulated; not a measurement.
{"formula": "Pd6AgZn2", "space_group": "Fmmm", "property": "optical response and colour of a metal", "method": {"name": "r²SCAN", "program": "dft", "known_error": "In our tests on 21 metals, its reflectance near 633 nm missed the measured one by 4 percentage points in the median, but by 19 to 28 in copper, TiN and AuAl₂, and in an earlier test by 38 in VN."}, "notes": ["The spectrum is that of independent particles, without local fields or spin–orbit coupling. The free electrons' damping isn't calculated, but taken as 0.1 eV. The transitions between bands are smeared by 0.1 eV, and their lifetimes, which would smooth peaks and dips, are left out.", "A reflectance is a flat surface's at normal incidence, and the colour is that of its mirror reflection in daylight. They and ε are means over polarisations. The film is free-standing and has that mean ε, and the sunlight is AM1.5G. The sphere is far smaller than the wavelength, and a value for a range is a mean over photon energy.", "The lowest plasmon is taken as the first energy at which ε₁ rises through zero with an ε₂ under 2, or under 5 if that zero is sharp."], "values": {"unscreened_plasma_energy_of_free_electrons_eV": 6.05, "least_unscreened_plasma_energy_over_polarisations_eV": 5.93, "polarisation_of_plasmon_and_onset": "none, as they are those of the mean ε", "lowest_plasmon_eV": null, "interband_onset_eV": null, "reflectance_percent": {"450 nm": 53, "550 nm": 59, "633 nm": 61, "650 nm": 62}, "permittivity_at_633_nm": {"ε1": -7.2, "ε2": 17}, "interband_ε2": {"0.5 eV": 27, "0.75 eV": 25, "1 eV": 25, "1.25 eV": 24, "1.5 eV": 20, "2 eV": 16, "3 eV": 9.3, "5 eV": 5.5}, "plasmonic_quality_−ε1/ε2_at_633_nm": 0.42, "colour_CIELAB": {"L*": 81, "a*": 0, "b*": 6, "C*": 6}, "sunlight_absorbed_by_an_opaque_piece_percent": 35, "daylight_through_a_10_nm_film_percent": 28, "width_of_hyperbolic_range_eV": 0.0, "absorption_of_a_small_sphere_in_water_um2_per_um3": {"400 to 700 nm": 21, "700 to 1350 nm": 5.4}, "mean_interband_ε2_from_800_to_2500_nm": 24}, "structure": {"cell": {"a": 4.102, "b": 10.537, "c": 12.304}, "sites": [["Pd", "8h", 0, 0.3336, 0], ["Pd", "16m", 0, 0.1575, 0.1719], ["Ag", "4a", 0, 0, 0], ["Zn", "8i", 0, 0, 0.3383]], "relaxed_in": "r²SCAN", "starting_structure": "a calculated one from the Alexandria database"}, "ground_state": {"method": "r²SCAN", "program": "dft", "energy_above_hull_meV_per_atom": 39, "magnetic_order": "none"}, "notes_on_the_results": {"notes": ["The free electrons' plasma energy is 6.05 eV (6.1 along a, 6.1 along b and 5.9 along c). The mean ε₁ first rises through zero at 6.76 eV, but with an ε₂ of 3.1 that is too damped to count as a plasmon. With such a loss a zero counts only if its width is under a fifth of its energy, and this one's width is more than that energy. The mean ε has no plasmon up to 24 eV.", "The mean ε₂ of the transitions between bands is already over 1 at 0.3 eV, the lowest energy that is looked at, so no onset is given.", "The absorption of a small sphere of it in water has no strong, clear peak between 0.5 and 5 eV, but rises to 88 μm² per μm³ by 5 eV. The sphere's plasmon needs ε₁ near −3.5 and a small ε₂.", "From 6.63 eV to 6.92 eV, ε₁ is negative for one polarisation and positive for another. But to count as hyperbolic it has to be larger in size than ε₂ in both, and no such range is 0.05 eV wide. Within that stretch it comes nearest at 6.77 eV, where ε is −0.10 + 3.2i along a, 0.10 + 2.9i along b and 0.04 + 3.2i along c."]}, "run_times": {"this_property": ["r²SCAN single point with independent-particle optics (9 atoms, 648 k-points, 150 bands, k·p interpolation between the k-points): 3.1 min on 4 vCPUs (AMD EPYC)."]}}